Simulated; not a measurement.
{"formula": "BaMnF5", "space_group": "P2_12_12_1", "property": "effective masses", "method": {"name": "r²SCAN+U without spin–orbit coupling or phonons, as the bare bands' conductivity masses, averaged over each edge's carriers at 300 K", "program": "The DFT code and BoltzTraP2 26.3.1"}, "notes": ["A carrier's mass is the harmonic mean over directions.", "The distance to the next band is the least at one k-point, among the states within 0.1 eV of the edge.", "A density-of-states mass is that of one band with both spins which would hold as many carriers.", "The moments are held in their order, which a real crystal may have lost at 300 K. Another order, even of nearly the same energy, can halve or double a heavy mass.", "Values are capped at 50 mₑ. A heavier mass is only rough, and the interpolation's noise can make it far too light.", "These masses can depend strongly on the U, and with the same U two codes differed by a quarter in one of our tests. Real carriers in such a crystal may hop as small polarons, which are left out.", "Coordinates of k are in the reciprocal axes of the conventional cell.", "The remaining notes are on the crystal's structure and ground state.", "In our tests on five chlorides and bromides, the gap in r²SCAN with a U was up to 1.5 eV too narrow. We have tested no fluoride, whose gap may be several eV too narrow.", "r²SCAN+U can choose the wrong magnetic order, or give one to a crystal that really has none."], "caution": "Some of these results are doubtful; see the notes after them.", "structure": {"cell": {"a": 4.836, "b": 5.82, "c": 14.148}, "sites": [["Ba", "4a", 0.2362, 0.1301, 0.1617], ["Mn", "4a", 0.1568, 0.114, 0.4159], ["F", "4a", -0.0012, 0.8857, 0.4874], ["F", "4a", 0.0533, 0.8755, 0.003], ["F", "4a", 0.1463, 0.615, 0.1651], ["F", "4a", 0.1942, 0.1293, 0.8226], ["F", "4a", 0.2047, 0.6465, 0.8416]], "relaxed_in": "r²SCAN+U (U = 1.7 eV on Mn)", "starting_structure": "a measured one from the Crystallography Open Database"}, "values": {"electron_mass_mₑ": 46, "electron_masses_by_direction_mₑ": {"along c": 32, "along b": 38, "along a": "over 50"}, "electron_density_of_states_mass_mₑ": 15, "effective_density_of_conduction_states_at_300_K_per_cm3": 1.5e+21, "conduction_bottom_at": "near k = (0.27, 0, 0)", "distance_to_the_next_conduction_band_of_its_spin_eV": 0.0, "distance_to_the_conduction_bottom_of_the_other_spin_eV": 1.92, "hole_mass_mₑ": 5.1, "hole_masses_by_direction_mₑ": {"along b": 4.7, "along a": 4.9, "along c": 5.6}, "hole_density_of_states_mass_mₑ": 2.8, "effective_density_of_valence_states_at_300_K_per_cm3": 1.2e+20, "valence_top_at": "Γ", "distance_to_the_next_valence_band_of_its_spin_eV": 0.0, "distance_to_the_valence_top_of_the_other_spin_eV": 2.38}, "ground_state": {"method": "r²SCAN+U", "program": "dft", "energy_above_hull_meV_per_atom": 0, "magnetic_order": "ferromagnetic", "kind_of_order_is_decided_in_this_method": false}, "notes_on_the_results": {"notes": ["The conduction band comes within 0.02 eV of its bottom at Γ too.", "Electrons, whose edge lies at a point near k = (0.27, 0, 0): 32.3 mₑ along c, 37.6 along b and 140 along a, with a harmonic mean of 46.3. Their band comes within 0.02 eV of that edge at Γ, where the gap counts as direct. Their density-of-states mass, that of one band with both spins which would hold as many carriers as all their valleys do, is 15.3 mₑ. At the edge's own wavevector, the next band of its spin lies 0.05 eV higher. Among the states within 0.1 eV of the edge, that vertical distance falls to zero. The other spin's edge lies about 1.92 eV higher.", "The gap of these bands, 1.92 eV, is well under HSE06's, 3.74, but HSE06 can overstate the gaps of such compounds, so either may be the nearer.", "The remaining notes are on the crystal's structure and ground state.", "The magnetic order is undecided, since the lowest states are too close to rank with confidence.", "The gap depends on the order: in r²SCAN+U and on the same k-points, another state, with opposed spins and no net moment, has a gap that is 0.11 eV wider."], "on_the_method": {"known_error": "We have no test on magnets or on bands as narrow as its electrons' and holes', whose masses depend strongly on the functional and the U, and whose real carriers often hop as small polarons."}}, "run_times": {"this_property": ["r²SCAN+U single point with band energies, 6 runs (28 atoms, 192 k-points, spin-polarised): from 45 s (bands at 1 k-point) to 4.8 min (bands at 320 k-points) on 16 vCPUs (AMD EPYC), summing to 15 min.", "BoltzTraP2, band interpolation and Boltzmann transport (28 atoms, 8 bands, 164 irreducible k-points): 4 s on 4 vCPUs (AMD EPYC).", "Together these used 3.9 vCPU-hours."]}}